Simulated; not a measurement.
{"formula": "Cs3BiSe3", "space_group": "P2_13", "property": "lattice thermal conductivity", "of": {"temperature_K": 300}, "method": {"name": "the phonons' Boltzmann equation with three-phonon, four-phonon and isotope scattering, and wave-like tunnelling between branches, on forces from r²SCAN+rVV10", "program": "The DFT code, phono3py 4.13 and FourPhonon 1.3, with our own scripts for the force constants", "known_error": "In our test of r²SCAN near 300 K on 7 crystals with such strongly damped phonons, it was typically a factor of 1.4 from the measured value, and mostly too low."}, "notes": ["The crystal is taken as perfectly ordered, and any mixing of its elements on one kind of site, as in a solid solution, would usually lower the conductivity, and greatly if their masses differ widely.", "The conductivity is a mean over directions, for the perfect lattice as it is at 0 K, whether or not that survives to this temperature.", "The force constants were fitted to the forces in 50 randomly displaced supercells, with Born charges found by perturbation theory with r²SCAN.", "The strongest bonds set the cubic forces' share, which says little of a loosely held atom.", "The carriers' medians are weighted by the heat that each mode carries, and that of the free path needn't be the product of the other two. These medians follow whichever modes still carry the heat, so more scattering can raise them.", "Branches are counted from the lowest at each wavevector.", "The phonons' mesh has 125 wavevectors, and a listed mode's share of the heat is that of all its equivalent wavevectors together. The modes nearest Γ also stand for the longer waves that the mesh misses, so their shares, and those of the lowest frequencies, depend on the mesh.", "Tunnelling between branches is in the conductivity, and is left out of the shares of the heat and of the medians.", "An element's sites are numbered in the order in which the structure lists them.", "Wavevectors q are in the reciprocal axes of the conventional cell.", "The vibrations are calculated without spin–orbit coupling, which can shift them with such heavy atoms.", "The remaining notes are on the crystal's structure and ground state.", "Without spin–orbit coupling, the gap in r²SCAN+rVV10 of a compound of Pb, Bi or Po can be far wider than the real one, as it is in PbTe and Bi₂Te₃.", "With spin–orbit coupling a gap in r²SCAN+rVV10 is usually too narrow, so it needn't be nearer the real one than the gap without."], "caution": "Some of these results are doubtful; see the notes after them.", "structure": {"cell": {"a": 10.538}, "sites": [["Cs", "4a", 0.0674, 0.0674, 0.0674], ["Cs", "4a", 0.3126, 0.3126, 0.3126], ["Cs", "4a", 0.8239, 0.8239, 0.8239], ["Bi", "4a", 0.5322, 0.5322, 0.5322], ["Se", "12b", 0.0028, 0.2077, 0.3915]], "relaxed_in": "r²SCAN+rVV10", "starting_structure": "a calculated one from the Materials Project"}, "values": {"conductivity_W_per_m_K": 0.21, "isotopically_pure_conductivity_W_per_m_K": 0.22, "conductivity_in_100_nm_grains_W_per_m_K": 0.2, "frequency_below_which_heat_is_carried_in_100_nm_grains_cm-1": {"50%": 15, "90%": 59}, "percent_of_heat_by_the_lowest_three_branches_in_100_nm_grains": 70, "lattice_thermal_diffusivity_mm2_per_s": 0.22, "isochoric_heat_capacity_MJ_per_m3_K": 0.97, "heat_carriers": {"median_free_path_nm": 9.6, "median_speed_km_per_s": 0.95, "median_lifetime_ps": 7.2, "percent_of_heat_capacity_that_carries_half_the_heat": 0.52}, "frequency_below_which_heat_is_carried_cm-1": {"50%": 13, "90%": 54}, "percent_of_heat_by_frequency_cm-1": {"0 to 10": 31, "10 to 20": 43, "20 to 30": 11, "30 to 40": 3, "40 to 50": 2, "50 to 60": 2, "60 to 70": 4, "over 70": 4}, "percent_of_heat_by_branch": {"1": 35, "2": 21, "3": 18, "4": 6, "5": 1, "6": 1, "7 to 84": 19}, "modes_that_carry_the_most_heat": [{"branch": 1, "at": "q = (1/5, 0, 0)", "equivalent_wavevectors": 6, "frequency_cm-1": 6, "speed_km_per_s": 0.99, "lifetime_ps": 49, "percent_of_heat": 12.1}, {"branch": 1, "at": "q = (1/5, 1/5, 0)", "equivalent_wavevectors": 12, "frequency_cm-1": 9, "speed_km_per_s": 0.93, "lifetime_ps": 25, "percent_of_heat": 9.4}, {"branch": 2, "at": "q = (1/5, 0, 0)", "equivalent_wavevectors": 6, "frequency_cm-1": 7, "speed_km_per_s": 1.0, "lifetime_ps": 35, "percent_of_heat": 9.2}, {"branch": 3, "at": "q = (1/5, 1/5, 0)", "equivalent_wavevectors": 12, "frequency_cm-1": 17, "speed_km_per_s": 1.6, "lifetime_ps": 7.3, "percent_of_heat": 8.5}, {"branch": 3, "at": "q = (1/5, 0, 0)", "equivalent_wavevectors": 6, "frequency_cm-1": 13, "speed_km_per_s": 1.9, "lifetime_ps": 8.5, "percent_of_heat": 7.5}, {"branch": 2, "at": "q = (1/5, 1/5, 0)", "equivalent_wavevectors": 12, "frequency_cm-1": 11, "speed_km_per_s": 1.1, "lifetime_ps": 7.0, "percent_of_heat": 3.8}, {"branch": 4, "at": "q = (1/5, 1/5, 1/5)", "equivalent_wavevectors": 8, "frequency_cm-1": 20, "speed_km_per_s": 1.4, "lifetime_ps": 6.6, "percent_of_heat": 3.4}, {"branch": 1, "at": "q = (2/5, 1/5, 1/5)", "equivalent_wavevectors": 24, "frequency_cm-1": 16, "speed_km_per_s": 0.86, "lifetime_ps": 5.6, "percent_of_heat": 2.6}], "heat_capacity_weighted_anharmonic_linewidth_percent_of_frequency": 5.9, "cubic_forces_at_classical_thermal_displacements_percent_of_harmonic": 28, "four_phonon_percent_of_heat_carrying_phonons_scattering": 14, "tunnelling_percent_of_conductivity": 41}, "ground_state": {"method": "r²SCAN+rVV10", "program": "dft", "energy_above_hull_meV_per_atom": 0, "magnetic_order": "none"}, "notes_on_the_results": {"notes": ["The conductivity would be 11% higher without four-phonon scattering, and unchanged in the relaxation-time approximation.", "Our own correction for the longest sound waves, which phono3py's mesh samples poorly, gives 13% of the conductivity.", "The grains' walls are taken to scatter every phonon. The conductivity in grains includes 0.09 W/(m K) of tunnelling, which was calculated again with the walls' scattering added to the modes' widths.", "Tunnelling isn't calculated again for the mean values without four-phonon scattering and with one isotope of each element, but is held at 0.09 W/(m K).", "By the fitted force constants, the lowest optical mode at Γ is 20 cm⁻¹, with 44% of its kinetic energy on Bi, 29% on Se and 27% on Cs (16% on Cs1); and the lowest mode of the waves that double the cell, at X, is 15 cm⁻¹, moving the atoms mostly across the wavevector, with 40% of its kinetic energy on Cs (14% on Cs3 and 14% on Cs1), 31% on Bi and 29% on Se. Under 40 cm⁻¹ the fit can be off by tens of cm⁻¹, and can hide a weak instability. A mode can be low because its atoms are heavy, so these shares needn't show which atom is held most loosely.", "At 300 K its phonons are strongly damped. Heat then also shifts their frequencies, which is left out, and can change the value by a third or more.", "A separate calculation of its harmonic spectrum, by frozen waves, found no imaginary mode at its own wavevectors.", "The remaining notes are on the crystal's structure and ground state.", "The ground state's band edges weren't searched for again with spin–orbit coupling, so its gap with that may be too wide."]}, "run_times": {"this_property": ["Drawing of randomly displaced supercells: 2 s on 4 vCPUs (AMD EPYC).", "r²SCAN+rVV10 single point, 54 runs: from 23 s (84 atoms, 4 k-points) to 2.3 min (140 atoms, 4 k-points) on 16 vCPUs, summing to 51 min.", "r²SCAN DFPT permittivity and Born charges with their ground state (28 atoms, 3×3×3 k-mesh, further k-points of its own for the field's response): 32 s on 16 vCPUs (AMD EPYC).", "phono3py and FourPhonon, phonon Boltzmann transport with three-phonon scattering and randomly sampled four-phonon processes, after a fit of force constants to given forces (28 atoms, 125 three-phonon q-points): 2.1 min on 16 vCPUs (AMD EPYC).", "Together these used 14 vCPU-hours."]}}